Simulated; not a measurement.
{"series": "Crystals in P6/mmm with 1 Sr and 2+3 X in the primitive cell: Hall coefficients", "what_changes": "the element X, and at times its site or the structure's type", "about": "These values are gathered from the members' own records, and the series may have further members that aren't given here. A pair of members is compared in the methods that have both. The methods disagree on it if two put it in opposite orders, each by more than any stated margin, and it's otherwise too close to tell if one is within that margin. Signs are counted likewise. A percentage is null where the mean size is within the margin. Agreement between methods doesn't show that they're right.", "quantities": [{"quantity": "the mean weak-field Hall coefficient at 295 K, for equal mean free paths, in 1e-10 m³/C", "methods_and_checks": ["Plane-wave PAW DFT, on perfect crystals at zero pressure, some of which may really be disordered, or stable only at another pressure or temperature. The main method is r²SCAN. Every method takes the main one's 0 K lattice. The transport is semiclassical, and the scattering isn't calculated: all states are assumed to have equal paths. The mean is a third of the Hall tensor's trace, and is negative for electrons. Our Hall coefficients missed their lab check, which was fixed beforehand for equal paths. In 15 nonmagnetic compounds at room temperature, two of them silicides and none an aluminide, the main method's differed from the measured ones by a median 59%, with one sign wrong, and 5 of 14 elements' signs were wrong too. For equal times the compounds' differed by 57%, with no sign wrong. With the phonons' own scattering they differed by 39%, with no sign wrong, in the 14 that gave a value. Most of the measurements are of films or were read off figures, and three doubtful ones were left out. Other studies of three of our worst misses, which we looked for only afterwards, differ from those used by up to tenfold and lie nearer to ours, so these figures may overstate our errors up to twofold."], "members": [{"member": "SrCu5 (P6/mmm)", "note": "For a field along at least one axis, the Hall coefficient's sign depends on the scattering.", "r²SCAN": -1.14, "PBEsol": -0.95, "LAK": -1.15, "HSE06": -1.18, "r²SCAN with spin–orbit coupling": -1.2}, {"member": "SrZn5 (P6/mmm)", "note": "In HSE06 the program warned of a possible lower state, with a gap or unpaired spins, though true metals can get that warning too. None was searched for.", "r²SCAN": 1.2, "PBEsol": 1.06, "LAK": 1.31, "HSE06": 1.23, "r²SCAN with spin–orbit coupling": 1.21}, {"member": "SrPd5 (P6/mmm)", "note": "In HSE06 the program warned of a possible lower state, with a gap or unpaired spins, though true metals can get that warning too. None was searched for. The mean Hall coefficient's sign depends on the scattering: r²SCAN's for equal paths is the opposite of that for equal times, and so may be wrong. In r²SCAN its bands' parts of the mean Hall coefficient for equal paths nearly cancel, so unequal scattering could change even its sign.", "r²SCAN": 0.852, "PBEsol": 0.755, "LAK": 0.933, "HSE06": 0.973, "r²SCAN with spin–orbit coupling": 0.911}, {"member": "SrAg5 (P6/mmm)", "r²SCAN": -1.82, "PBEsol": -1.62, "LAK": -1.6, "HSE06": -1.79, "r²SCAN with spin–orbit coupling": -2.11}, {"member": "SrPt5 (P6/mmm)", "note": "In HSE06 the program warned of a possible lower state, with a gap or unpaired spins, though true metals can get that warning too. None was searched for. The mean Hall coefficient's sign depends on the scattering: r²SCAN's for equal paths is the opposite of that for equal times, and so may be wrong. In r²SCAN its bands' parts of the mean Hall coefficient for equal paths nearly cancel, so unequal scattering could change even its sign.", "r²SCAN": -1.56, "PBEsol": -1.6, "LAK": -1.53, "HSE06": -1.79, "r²SCAN with spin–orbit coupling": -0.381}, {"member": "SrAu5 (P6/mmm)", "r²SCAN": -3.0, "PBEsol": -3.32, "LAK": -2.6, "HSE06": -3.07, "r²SCAN with spin–orbit coupling": -3.23}], "agreement": {"margin": 0.05, "all methods": {"on_each_member's_sign": {"agree": 6, "disagree": 0}, "on_each_pair's_order": {"agree": 13, "disagree": 1, "too_close_to_tell": 1}}, "PBEsol against r²SCAN": {"on_each_member's_sign": {"agree": 6, "disagree": 0}, "on_each_pair's_order": {"agree": 14, "disagree": 0, "too_close_to_tell": 1}, "mean_difference": -0.0345, "mean_absolute_difference_as_percent_of_the_mean_size": 10.3, "mean_absolute_difference_in_changes_between_members_as_percent_of_their_mean_size": 12.4}, "LAK against r²SCAN": {"on_each_member's_sign": {"agree": 6, "disagree": 0}, "on_each_pair's_order": {"agree": 15, "disagree": 0}, "mean_difference": 0.139, "mean_absolute_difference_as_percent_of_the_mean_size": 8.9, "mean_absolute_difference_in_changes_between_members_as_percent_of_their_mean_size": 9.0}, "HSE06 against r²SCAN": {"on_each_member's_sign": {"agree": 6, "disagree": 0}, "on_each_pair's_order": {"agree": 14, "disagree": 0, "too_close_to_tell": 1}, "mean_difference": -0.0265, "mean_absolute_difference_as_percent_of_the_mean_size": 5.4, "mean_absolute_difference_in_changes_between_members_as_percent_of_their_mean_size": 7.2}, "r²SCAN with spin–orbit coupling against r²SCAN": {"on_each_member's_sign": {"agree": 6, "disagree": 0}, "on_each_pair's_order": {"agree": 14, "disagree": 1}, "mean_difference": 0.111, "mean_absolute_difference_as_percent_of_the_mean_size": 19.1, "mean_absolute_difference_in_changes_between_members_as_percent_of_their_mean_size": 28.1}}}, {"quantity": "the mean weak-field Hall coefficient at 295 K, for equal relaxation times, in 1e-10 m³/C", "methods_and_checks": ["Plane-wave PAW DFT, on perfect crystals at zero pressure, some of which may really be disordered, or stable only at another pressure or temperature. The main method is r²SCAN. Every method takes the main one's 0 K lattice. The transport is semiclassical, and the scattering isn't calculated: all states are assumed to have equal times. The mean is a third of the Hall tensor's trace, and is negative for electrons. Our Hall coefficients missed their lab check, which was fixed beforehand for equal paths. In 15 nonmagnetic compounds at room temperature, two of them silicides and none an aluminide, the main method's differed from the measured ones by a median 59%, with one sign wrong, and 5 of 14 elements' signs were wrong too. For equal times the compounds' differed by 57%, with no sign wrong. With the phonons' own scattering they differed by 39%, with no sign wrong, in the 14 that gave a value. Most of the measurements are of films or were read off figures, and three doubtful ones were left out. Other studies of three of our worst misses, which we looked for only afterwards, differ from those used by up to tenfold and lie nearer to ours, so these figures may overstate our errors up to twofold."], "members": [{"member": "SrCu5 (P6/mmm)", "note": "For a field along at least one axis, the Hall coefficient's sign depends on the scattering.", "r²SCAN": -0.815, "PBEsol": -0.488, "LAK": -0.698, "HSE06": -0.956, "r²SCAN with spin–orbit coupling": -0.867}, {"member": "SrZn5 (P6/mmm)", "note": "In HSE06 the program warned of a possible lower state, with a gap or unpaired spins, though true metals can get that warning too. None was searched for.", "r²SCAN": 0.541, "PBEsol": 0.375, "LAK": 0.687, "HSE06": 0.51, "r²SCAN with spin–orbit coupling": 0.564}, {"member": "SrPd5 (P6/mmm)", "note": "In HSE06 the program warned of a possible lower state, with a gap or unpaired spins, though true metals can get that warning too. None was searched for. The mean Hall coefficient's sign depends on the scattering: r²SCAN's for equal paths is the opposite of that for equal times, and so may be wrong. In r²SCAN its bands' parts of the mean Hall coefficient for equal paths nearly cancel, so unequal scattering could change even its sign.", "r²SCAN": -0.434, "PBEsol": -0.221, "LAK": -0.935, "HSE06": -0.927, "r²SCAN with spin–orbit coupling": -0.543}, {"member": "SrAg5 (P6/mmm)", "r²SCAN": -1.19, "PBEsol": -0.741, "LAK": -0.982, "HSE06": -1.26, "r²SCAN with spin–orbit coupling": -1.47}, {"member": "SrPt5 (P6/mmm)", "note": "In HSE06 the program warned of a possible lower state, with a gap or unpaired spins, though true metals can get that warning too. None was searched for. The mean Hall coefficient's sign depends on the scattering: r²SCAN's for equal paths is the opposite of that for equal times, and so may be wrong. In r²SCAN its bands' parts of the mean Hall coefficient for equal paths nearly cancel, so unequal scattering could change even its sign.", "r²SCAN": 1.15, "PBEsol": 1.07, "LAK": 1.3, "HSE06": 0.669, "r²SCAN with spin–orbit coupling": 1.42}, {"member": "SrAu5 (P6/mmm)", "r²SCAN": -0.844, "PBEsol": -1.07, "LAK": -0.578, "HSE06": -1.03, "r²SCAN with spin–orbit coupling": -1.47}], "agreement": {"margin": 0.05, "all methods": {"on_each_member's_sign": {"agree": 6, "disagree": 0}, "on_each_pair's_order": {"agree": 10, "disagree": 4, "too_close_to_tell": 1}}, "PBEsol against r²SCAN": {"on_each_member's_sign": {"agree": 6, "disagree": 0}, "on_each_pair's_order": {"agree": 13, "disagree": 1, "too_close_to_tell": 1}, "mean_difference": 0.0862, "mean_absolute_difference_as_percent_of_the_mean_size": 29.4, "mean_absolute_difference_in_changes_between_members_as_percent_of_their_mean_size": 31.7}, "LAK against r²SCAN": {"on_each_member's_sign": {"agree": 6, "disagree": 0}, "on_each_pair's_order": {"agree": 11, "disagree": 2, "too_close_to_tell": 2}, "mean_difference": 0.0643, "mean_absolute_difference_as_percent_of_the_mean_size": 27.9, "mean_absolute_difference_in_changes_between_members_as_percent_of_their_mean_size": 25.3}, "HSE06 against r²SCAN": {"on_each_member's_sign": {"agree": 6, "disagree": 0}, "on_each_pair's_order": {"agree": 13, "disagree": 0, "too_close_to_tell": 2}, "mean_difference": -0.234, "mean_absolute_difference_as_percent_of_the_mean_size": 28.2, "mean_absolute_difference_in_changes_between_members_as_percent_of_their_mean_size": 22.1}, "r²SCAN with spin–orbit coupling against r²SCAN": {"on_each_member's_sign": {"agree": 6, "disagree": 0}, "on_each_pair's_order": {"agree": 13, "disagree": 0, "too_close_to_tell": 2}, "mean_difference": -0.129, "mean_absolute_difference_as_percent_of_the_mean_size": 27.3, "mean_absolute_difference_in_changes_between_members_as_percent_of_their_mean_size": 33.5}}}, {"quantity": "the transverse magnetoresistance at 295 K, in 10 T and for a path of 10 nm, in %", "methods_and_checks": ["Plane-wave PAW DFT, on perfect crystals at zero pressure, some of which may really be disordered, or stable only at another pressure or temperature. The main method is r²SCAN. Every method takes the main one's 0 K lattice. The transport is semiclassical, and the scattering isn't calculated: all states are assumed to have equal paths. It's a mean over three axes at right angles, and has no lab check."], "members": [{"member": "SrCu5 (P6/mmm)", "r²SCAN": 2.7, "PBEsol": 2.7, "LAK": 2.8, "HSE06": 2.5, "r²SCAN with spin–orbit coupling": 2.6}, {"member": "SrZn5 (P6/mmm)", "note": "In HSE06 the program warned of a possible lower state, with a gap or unpaired spins, though true metals can get that warning too. None was searched for.", "r²SCAN": 2.6, "PBEsol": 2.8, "LAK": 2.6, "HSE06": 2.7, "r²SCAN with spin–orbit coupling": 2.6}, {"member": "SrPd5 (P6/mmm)", "note": "In HSE06 the program warned of a possible lower state, with a gap or unpaired spins, though true metals can get that warning too. None was searched for.", "r²SCAN": 2.2, "PBEsol": 2.2, "LAK": 2.2, "HSE06": 2.3, "r²SCAN with spin–orbit coupling": 1.9}, {"member": "SrAg5 (P6/mmm)", "r²SCAN": 3.9, "PBEsol": 4.0, "LAK": 4.4, "HSE06": 4.0, "r²SCAN with spin–orbit coupling": 3.7}, {"member": "SrPt5 (P6/mmm)", "note": "In HSE06 the program warned of a possible lower state, with a gap or unpaired spins, though true metals can get that warning too. None was searched for.", "r²SCAN": 2.5, "PBEsol": 2.5, "LAK": 2.5, "HSE06": 2.5, "r²SCAN with spin–orbit coupling": 1.7}, {"member": "SrAu5 (P6/mmm)", "r²SCAN": 3.5, "PBEsol": 3.1, "LAK": 3.8, "HSE06": 3.4, "r²SCAN with spin–orbit coupling": 2.9}], "agreement": {"margin": 0.01, "all methods": {"on_each_member's_sign": {"agree": 6, "disagree": 0}, "on_each_pair's_order": {"agree": 12, "disagree": 2, "too_close_to_tell": 1}}, "PBEsol against r²SCAN": {"on_each_member's_sign": {"agree": 6, "disagree": 0}, "on_each_pair's_order": {"agree": 14, "disagree": 1}, "mean_difference": -0.0167, "mean_absolute_difference_as_percent_of_the_mean_size": 4.0, "mean_absolute_difference_in_changes_between_members_as_percent_of_their_mean_size": 28.4}, "LAK against r²SCAN": {"on_each_member's_sign": {"agree": 6, "disagree": 0}, "on_each_pair's_order": {"agree": 15, "disagree": 0}, "mean_difference": 0.15, "mean_absolute_difference_as_percent_of_the_mean_size": 5.2, "mean_absolute_difference_in_changes_between_members_as_percent_of_their_mean_size": 30.2}, "HSE06 against r²SCAN": {"on_each_member's_sign": {"agree": 6, "disagree": 0}, "on_each_pair's_order": {"agree": 13, "disagree": 1, "too_close_to_tell": 1}, "mean_difference": 0.0, "mean_absolute_difference_as_percent_of_the_mean_size": 3.4, "mean_absolute_difference_in_changes_between_members_as_percent_of_their_mean_size": 19.0}, "r²SCAN with spin–orbit coupling against r²SCAN": {"on_each_member's_sign": {"agree": 6, "disagree": 0}, "on_each_pair's_order": {"agree": 13, "disagree": 1, "too_close_to_tell": 1}, "mean_difference": -0.333, "mean_absolute_difference_as_percent_of_the_mean_size": 11.5, "mean_absolute_difference_in_changes_between_members_as_percent_of_their_mean_size": 48.3}}}]}